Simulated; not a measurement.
{"formula": "BaLaSi4N7", "space_group": "P6_3mc", "property": "refractive index and optical absorption", "method": {"name": "r²SCAN by independent particles, moved to HSE06's gap, without excitons, local fields, phonons or spin–orbit coupling", "program": "dft", "known_error": "In our tests on 54 crystals with direct gaps over 1.2 eV, it missed the refractive index measured below the gap by 3% on average, while Abbe numbers were about a quarter too high, and absorption near the edge was often only half the measured."}, "notes": ["r²SCAN misplaces the f levels of La, so the transitions from or to them are unreliable.", "The onsets share the error of HSE06's gap. In our tests on 150 semiconductors to which it gave 1 to 4 eV, HSE06 missed the measured gap by 0.3 eV on average, and was up to about 1 eV too narrow in ionic ones.", "The remaining notes are on the crystal's structure and ground state.", "The gap in r²SCAN is typically 20 to 30% too narrow, by our tests."], "values": {"refractive_index_at_long_wavelengths": 2.17, "electronic_permittivity": 4.71, "refractive_index_at_589_nm": 2.22, "refractive_index_at_589_nm_by_polarisation": {"across c": 2.22, "along c": 2.23}, "birefringence_at_long_wavelengths": 0.005, "birefringence_at_589_nm": 0.007, "abbe_number": 31, "onset_of_direct_absorption_at_1_per_μm_eV": 4.62, "onset_above_band_gap_eV": 0.9, "onset_of_direct_absorption_at_10_per_μm_eV": 5.06, "direct_absorption_at_589_nm_per_μm": 0, "efficiency_of_an_ideal_solar_cell_0.5_μm_thick_by_direct_absorption_percent": 0.0}, "structure": {"cell": {"a": 6.185, "c": 10.087}, "sites": [["Ba", "2b", "1/3", "2/3", 0], ["La", "2b", "1/3", "2/3", 0.3717], ["Si", "2a", 0, 0, 0.4534], ["Si", "6c", 0.1749, 0.8251, 0.681], ["N", "2a", 0, 0, 0.2638], ["N", "6c", 0.148, 0.852, 0.5144], ["N", "6c", 0.4835, 0.5165, 0.7283]], "relaxed_in": "r²SCAN", "starting_structure": "a guess, made by putting other elements into another crystal's structure, and relaxing or resizing it with learned potentials"}, "ground_state": {"method": "r²SCAN", "program": "dft", "energy_above_hull_meV_per_atom": 88, "magnetic_order": "none"}, "notes_on_the_results": {"notes": ["Every transition is moved up by 0.77 eV, which makes the least direct gap 3.89 eV, as in HSE06. The band gap in HSE06 is 3.71 eV, and without phonons nothing is absorbed between the two.", "The transition across r²SCAN's least direct gap, at Γ, is forbidden or nearly so: its Kane energy 2|p|²/m is under 0.01 eV. The first transition at that point whose mean Kane energy is 1 eV or more lies 0.89 eV higher.", "Direct absorption that is under 1 per μm, but can still matter in a thick piece, begins at the least direct gap of 3.89 eV.", "The polarisations' onsets lie close together: their spread, from where one reaches 1 per μm to where all do, is 0.07 eV.", "Up to 11 eV, the mean ε₂, smoothed by 0.1 eV, has peaks of 5.9 at 7.0 eV, 5.6 at 8.2 eV and 6.1 at 9.9 eV."]}, "run_times": {"this_property": ["HSE06 single point with band energies (26 atoms, 48 k-points, bands at 4 k-points): 41 s on 16 vCPUs (AMD EPYC).", "r²SCAN single point with independent-particle optics (26 atoms, 75 k-points, 180 bands, k·p interpolation between the k-points): 86 s on 4 vCPUs (AMD EPYC).", "r²SCAN single point with independent-particle optics (26 atoms, 75 k-points, 1 k-point for the optics, 74 empty bands): 30 s on 4 vCPUs (AMD EPYC).", "Together these used 19 vCPU-minutes."]}}